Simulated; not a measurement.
{"formula": "La5Mg4Al4", "space_group": "I4/m", "property": "orbital make-up of the electronic states", "method": {"name": "r²SCAN, with Löwdin's projections of the states", "program": "our DFT code", "known_error": "In our tests on 61 crystals, our DFT code and VASP agreed within 0.05 eV on a centre and 1 point on a share nine times in ten, but another choice of orbitals often changes a share by 10 to 60% of itself, and typically moves a centre by 0.1 eV, or by 0.3 for an early metal's d and 0.7 for a metal's p."}, "notes": ["Our DFT code projects the states on free atoms' orbitals, made orthogonal by Löwdin's method, and our own script averages over energy, so counts and shares are approximate.", "A shell's centre is the mean energy of the middle 80% of its filled states, over all its element's atoms, and its marks are the means around their 10% and 90% points. Its count includes its share of the bonds, so a formally empty shell has one too.", "Energies are from the Fermi level, and states are counted down to −12 eV, or −17 for La 5d and Al 3p. A shell may have gaps between its marks, so its centre is a mean and needn't be a level. Weight in a distant band can pull a mark far out, and the centre too.", "Densities of states are of both spins, and are converged to about 5%, except beside narrow peaks and in dips. Those at the Fermi level are averaged over about 0.1 eV, so beside a steep edge they take in its tail.", "The rest of the states lies in shells that aren't named, such as most elements' outer s, or in no orbital, as between the atoms. Most metals' empty p shells aren't projected on, so their neighbours' counts and shares take in part of that weight.", "The d shell of La is wide enough to take in part of the neighbours' states, so its weight in the filled states and at the Fermi level can be too high.", "The f shell of La is empty in the free atom, so its count is mixed in from other states, and its weight in the filled states and at the Fermi level depends much on the projection."], "caution": "The crystal's structure or ground state is in some doubt; see the notes after the results.", "structure": {"cell": {"a": 12.472, "c": 4.663}, "sites": [["La", "2a", 0, 0, 0], ["La", "8h", 0.2954, 0.3654, 0], ["Mg", "8h", 0.1045, 0.5747, 0], ["Al", "8h", 0.0532, 0.2585, 0]], "relaxed_in": "r²SCAN", "starting_structure": "a calculated one from the Alexandria database"}, "values": {"filled_shells": {"La 5d": {"electrons_per_atom": 2.3, "centre_eV": -1.3, "lower_mark_eV": -4.1, "upper_mark_eV": -0.2}, "La 4f": {"electrons_per_atom": 0.1, "centre_eV": -0.84, "lower_mark_eV": -2.7, "upper_mark_eV": -0.1}, "Al 3p": {"electrons_per_atom": 2.7, "centre_eV": -1.41, "lower_mark_eV": -3.2, "upper_mark_eV": -0.4}}, "states_at_the_fermi_level_per_eV_per_atom": 0.7, "mean_states_per_eV_per_atom_in_ranges_from_the_fermi_level": {"−1.5 to 0 eV": 0.84, "−0.3 to 0 eV": 0.66, "0 to 0.3 eV": 0.76, "0 to 1.5 eV": 0.8}, "shares_at_the_fermi_level_percent": {"La 5d": 59, "Al 3p": 21, "La 4f": 5, "the rest": 15}, "states_at_the_fermi_level_per_eV_per_atom_of_its_element": {"La 5d": 1.07, "La 4f": 0.085, "Al 3p": 0.49}}, "ground_state": {"method": "r²SCAN", "program": "our DFT code", "energy_above_hull_meV_per_atom": 76, "magnetic_order": "ferromagnetic", "kind_of_order_is_decided_in_this_method": false}, "notes_on_the_results": {"notes": ["Within 1.5 eV of the Fermi level the density of states, per eV and atom and averaged over about 0.1 eV, is highest (1.16) at −0.75 eV. Within 1.5 eV of the Fermi level it is lowest (0.59) at the lower end of that range.", "The remaining notes are on the crystal's structure and ground state.", "The magnetic order is undecided, since the lowest states are too close to rank with confidence. DFT often gives a metal weak moments that the real one lacks, so this one's may not be real."]}, "run_times": {"this_property": ["Our DFT code, r²SCAN single point with density of states, 2 runs (13 atoms, 8×8×8 k-mesh, 15×15×15 k-mesh for the density of states, spin-polarised): 3.5 to 3.6 min each on 16 vCPUs (AMD EPYC)."]}}